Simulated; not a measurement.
{"formula": "Zn4P6ON12", "space_group": "I-43m", "property": "point defect", "of": {"defect": "S on N's site"}, "method": {"name": "r²SCAN supercell at one k-point, searched from several starting structures in PBEsol, corrected for its size, and set against HSE06's band edges", "program": "VASP 6.6.1, with our DFT code for the band edges and the permittivity, and pydefect 0.10.1 for the correction", "known_error": "Twenty donors' levels were 0.15 eV from measured ones on average, but the seven deeper than 0.1 eV were 0.4 off and the worst 1.4; formation energies were 0.5 eV off for Schottky and Frenkel pairs, nearly all in halides, and a like calculation of neutral oxygen vacancies was 0.8 eV off."}, "notes": ["Charges from +1 to −1 were calculated, in a supercell of 92 atoms whose images lie 11.3 Å apart. There, at one mean-value k-point, away from Γ, VASP relaxed eleven defect structures with PBEsol, and then, with r²SCAN, the best at each charge that the defect held. A relaxation stops, often at its first step in the second functional, once it is predicted to gain under 4 meV more in the first or 8 meV in the second, and that gain is counted. One that runs out of steps may have up to 50 meV left. The size correction (after Kumagai and Oba) uses a static permittivity of 8.6.", "The remaining notes are on the crystal's structure and ground state.", "The gap in r²SCAN is typically 20 to 30% too narrow, by our tests."], "caution": "Some of these results are doubtful; see the notes after them.", "values": {"host_band_gap_eV": 4.64, "stable_charges": [1, -1], "further_charges_may_be_stable": true, "transition_levels": [{"charges": "+1/-1", "above_valence_band_eV": 3.79, "below_conduction_band_eV": 0.84}], "formation_energy_with_fermi_level_at_valence_band_top_eV": {"+1": 2.59, "0": 6.4, "-1": 10.18}, "formation_energy_with_fermi_level_in_mid_gap_eV": 4.91, "growth_for_these_energies": {"chemical_potentials_from_elements_at_0_K_eV": {"S": -3.18, "N": -0.78}, "in_equilibrium_with": ["solid Zn₂PN₃ from the Materials Project", "solid Zn₃(PO₄)₂ from the Materials Project", "solid ZnP₂ from the Materials Project", "solid Zn₄P₆N₁₂S from the Materials Project"]}, "capture_of_a_carrier": {"charge_before": -1, "captures": "hole", "zero_phonon_line_eV": 3.78, "relaxation_energy_eV": 1.13, "mean_phonon_energy_meV": 41, "huang_rhys_factor": 27.6, "classical_barrier_to_nonradiative_capture_eV": 1.55, "emission_peak_if_radiative_eV": 2.65, "emission_width_at_300_K_eV": 0.62}}, "structure": {"cell": {"a": 8.023}, "sites": [["Zn", "8c", 0.1483, 0.1483, 0.1483], ["P", "12d", 0.25, 0.5, 0], ["O", "2a", 0, 0, 0], ["N", "24g", 0.1374, 0.1374, 0.4015]], "relaxed_in": "r²SCAN", "starting_structure": "a calculated one from the Materials Project"}, "ground_state": {"method": "r²SCAN", "program": "our DFT code", "energy_above_hull_meV_per_atom": 0, "magnetic_order": "none"}, "notes_on_the_results": {"notes": ["Aligned by the mean electrostatic potential, HSE06's valence-band top lies 0.68 eV below r²SCAN's, and its conduction-band bottom 0.44 eV above r²SCAN's, whose gap is 3.53 eV with the supercell's settings. Unless it is said below, a deep level stays put while those edges move, so its depth changes by that edge's shift.", "The level (+1/−1) takes more than one electron at once, but there the charge 0 lies 0.01 eV higher, so near that a negative U isn't shown.", "At a charge of +1, it has 2 P at 2.03 Å and 1 Zn at 2.34 Å, where N had 2 P at 1.63 Å and 1 Zn at 2.03 Å, and lies 0.3 Å off the site. At a charge of −1, it has 2 P at 2.03 Å, where N had 2 P at 1.63 Å and 1 Zn at 2.03 Å (of which 1 Zn is now 2.76 Å away), and lies 0.4 Å off the site, and one O atom has moved 1.2 Å away from the defect's site.", "By these energies the crystal can't form from N₂ and O₂ at 1000 K and 1 bar (−1.03 eV for N and −1.10 eV for O), so the growth that needs the least of those gases is taken, whether or not it is the best.", "At a charge of −1 the defect can capture a hole from the valence-band top, which frees 3.78 eV. The atoms then move, by 4.1 amu^½ Å in mass-weighted distance, and give 1.13 eV to phonons, so the emission peaks at 2.65 eV. Of that relaxation, 0.21 eV is the correction for the cell's size, mostly for the ions' polarisation beyond it. The motion and its forces are only those within the cell. By the forces that set off that motion, the phonons' mean energy is 41 meV, and so the Huang–Rhys factor is 28. That makes the band 0.51 eV wide at half its height in the cold, and 0.62 eV at 300 K. The two states' parabolas cross 1.5 eV up, which is the classical barrier to capture without light. Any error in HSE06's gap passes into these energies. This capture is at the level (0/−1), 3.78 eV above the valence-band top and 0.85 eV below the conduction-band bottom. That isn't among the levels above, since the state at a charge of 0 misses being stable by 0.01 eV where it comes nearest. In that state, with one unpaired electron and 57% of the atoms' spin on one Zn and one O, it has 2 P at 2.03 Å and 1 Zn at 2.54 Å, where N had 2 P at 1.63 Å and 1 Zn at 2.03 Å, and lies 0.4 Å off the site, and one Zn atom has moved 0.8 Å away from the defect's site. Stiff modes rule the phonons' mean energy, so the Huang–Rhys factor is a lower bound. The hole is taken from its band's edge, though by this method it first traps itself in this crystal, by perhaps 0.27 eV, which would lower the zero-phonon line by as much. In our tests in GaN, this method's emission peaks were 0.15 to 0.9 eV too low.", "Only the nearest neighbours are listed, so longer bonds may be left out. HSE06 often makes so wide a gap too narrow, by a few tenths of an eV or, in the widest, by over 2 eV, so levels may lie further from one edge or both than is given, and one just inside the true gap may be missed. The edges' error also passes into the formation energies of charged states, and of those with a shallow or localised carrier."]}, "run_times": {"this_property": ["Our DFT code, r²SCAN single point (23 atoms, 32 k-points): 6 s on 4 vCPUs (Intel Xeon 6975P-C).", "Our DFT code, HSE06 single point with band energies (23 atoms, 3×3×3 k-mesh, bands at 4 k-points): 37 s on 16 vCPUs (AMD EPYC).", "Our DFT code, r²SCAN single point with band energies (23 atoms, 5×5×5 k-mesh, bands at 4 k-points): 12 s on 4 vCPUs (Intel Xeon 6975P-C).", "Our DFT code, r²SCAN DFPT Γ-point phonons, permittivity and Born charges with their ground state (23 atoms, 32 k-points, further k-points of its own for the field's response): 49 s on 16 vCPUs (AMD EPYC).", "pydefect, finite-size charge corrections, 11 runs: 2 s each on 4 vCPUs, summing to 22 s.", "Its runs, timed or not, include those on the perfect crystal, and any on an element, but not those behind its hull of competing phases."]}}